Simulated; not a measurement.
{"formula": "ZrPd", "space_group": "Pm-3m", "property": "orbital make-up of the electronic states", "method": {"name": "r²SCAN, with Löwdin's projections of the states", "program": "our DFT code", "known_error": "In our tests on 61 crystals, our DFT code and VASP agreed within 0.05 eV on a centre and 1 point on a share nine times in ten, but another choice of orbitals often changes a share by 10 to 60% of itself, and typically moves a centre by 0.1 eV, or by 0.3 for an early metal's d and 0.7 for a metal's p."}, "notes": ["Our DFT code projects the states on free atoms' orbitals, made orthogonal by Löwdin's method, and our own script averages over energy, so counts and shares are approximate.", "A shell's centre is the mean energy of the middle 80% of its filled states, over all its element's atoms, and its marks are the means around their 10% and 90% points. Its count includes its share of the bonds, so a formally empty shell has one too.", "Energies are from the Fermi level, and states are counted down to −12 eV, or −17 for Zr 4d. A shell may have gaps between its marks, so its centre is a mean and needn't be a level. Weight in a distant band can pull a mark far out, and the centre too.", "Densities of states are of both spins, and are converged to about 5%, except beside narrow peaks and in dips. Those at the Fermi level are averaged over about 0.1 eV, so beside a steep edge they take in its tail.", "The rest of the states lies in shells that aren't named, such as most elements' outer s, or in no orbital, as between the atoms. Most metals' empty p shells aren't projected on, so their neighbours' counts and shares take in part of that weight.", "The remaining notes are on the crystal's structure and ground state.", "A real form can lie above another if it is made at high pressure or temperature. DFT can also misrank two forms, as r²SCAN puts rutile above anatase, and hcp Co above bcc."], "structure": {"cell": {"a": 3.338}, "sites": [["Zr", "1a", 0, 0, 0], ["Pd", "1b", 0.5, 0.5, 0.5]], "relaxed_in": "r²SCAN", "starting_structure": "a calculated one from the Materials Project"}, "values": {"filled_shells": {"Zr 4d": {"electrons_per_atom": 2.9, "centre_eV": -2.45, "lower_mark_eV": -4.8, "upper_mark_eV": -0.2}, "Pd 4d": {"electrons_per_atom": 9.2, "centre_eV": -3.86, "lower_mark_eV": -4.8, "upper_mark_eV": -2.4}}, "states_at_the_fermi_level_per_eV_per_atom": 1.08, "mean_states_per_eV_per_atom_in_ranges_from_the_fermi_level": {"−1.5 to 0 eV": 0.69, "−0.3 to 0 eV": 1.04, "0 to 0.3 eV": 1.16, "0 to 1.5 eV": 1.15}, "shares_at_the_fermi_level_percent": {"Zr 4d": 69, "Pd 4d": 17, "the rest": 14}, "states_at_the_fermi_level_per_eV_per_atom_of_its_element": {"Zr 4d": 1.49, "Pd 4d": 0.37}}, "ground_state": {"method": "r²SCAN", "program": "our DFT code", "energy_above_hull_meV_per_atom": 103, "magnetic_order": "none"}, "notes_on_the_results": {"notes": ["Within 1.5 eV of the Fermi level the density of states, per eV and atom and averaged over about 0.1 eV, is highest (1.52) at +0.60 eV. It stays above half of that from −0.53 to +1.48 eV. Within 1.5 eV of the Fermi level it is lowest (0.44) at −1.35 eV.", "The remaining notes are on the crystal's structure and ground state.", "The crystal lies 103 meV per atom above another structure of this formula, one from the Materials Project in space group Cmcm."]}, "run_times": {"this_property": ["Our DFT code, r²SCAN single point with density of states (2 atoms, 11×11×11 k-mesh, 20×20×20 k-mesh for the density of states): 7 s on 4 vCPUs (AMD EPYC)."]}}